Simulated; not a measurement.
{"formula": "SmPdSb", "space_group": "P6_3/mmc", "property": "orbital make-up of the electronic states", "method": {"name": "r²SCAN, with Löwdin's projections of the states", "program": "our DFT code", "known_error": "In our tests on 61 crystals, our DFT code and VASP agreed within 0.05 eV on a centre and 1 point on a share nine times in ten, but another choice of orbitals often changes a share by 10 to 60% of itself, and typically moves a centre by 0.1 eV, or by 0.3 for an early metal's d and 0.7 for a metal's p."}, "notes": ["Our DFT code projects the states on free atoms' orbitals, made orthogonal by Löwdin's method, and our own script averages over energy, so counts and shares are approximate.", "A shell's centre is the mean energy of the middle 80% of its filled states, over all its element's atoms, and its marks are the means around their 10% and 90% points. Its count includes its share of the bonds, so a formally empty shell has one too.", "Energies are from the Fermi level, and states are counted down to −12 eV, or −17 for Sm 5d, Sb 5s and Sb 5p. A shell may have gaps between its marks, so its centre is a mean and needn't be a level. Weight in a distant band can pull a mark far out, and the centre too.", "Densities of states are of both spins, and are converged to about 5%, except beside narrow peaks and in dips. Those at the Fermi level are averaged over about 0.1 eV, so beside a steep edge they take in its tail.", "The rest of the states lies in shells that aren't named, such as most elements' outer s, or in no orbital, as between the atoms. Most metals' empty p shells aren't projected on, so their neighbours' counts and shares take in part of that weight.", "The d shell of Sm is wide enough to take in part of the neighbours' states, so its weight in the filled states and at the Fermi level can be too high.", "These states are calculated without spin–orbit coupling, which would split Sb 5p.", "The remaining notes are on the crystal's structure and ground state.", "A real form can lie above another if it is made at high pressure or temperature. DFT can also misrank two forms, as r²SCAN puts rutile above anatase, and hcp Co above bcc.", "Sm is calculated as trivalent, with its 4f electrons held in the core, so their moment and levels are left out. Its PAW file is pslibrary's, regenerated with an added f projector that was set by agreement with VASP.", "The ground state's values with spin–orbit coupling are our DFT code's without it, plus the changes that VASP finds in r²SCAN, since our DFT code can't add it with our PAW files that hold 4f electrons in the core."], "structure": {"cell": {"a": 4.563, "c": 7.886}, "sites": [["Sm", "2a", 0, 0, 0], ["Pd", "2c", "1/3", "2/3", 0.25], ["Sb", "2d", "1/3", "2/3", 0.75]], "relaxed_in": "r²SCAN", "starting_structure": "a calculated one from the Materials Project"}, "values": {"filled_shells": {"Sm 5d": {"electrons_per_atom": 2.0, "centre_eV": -2.97, "lower_mark_eV": null, "upper_mark_eV": -1.0}, "Pd 4d": {"electrons_per_atom": 9.4, "centre_eV": -3.55, "lower_mark_eV": -4.9, "upper_mark_eV": -2.0}, "Sb 5s": {"electrons_per_atom": 1.5, "centre_eV": -10.35, "lower_mark_eV": -10.8, "upper_mark_eV": -7.2}, "Sb 5p": {"electrons_per_atom": 3.8, "centre_eV": -3.41, "lower_mark_eV": -5.4, "upper_mark_eV": -1.2}}, "states_at_the_fermi_level_per_eV_per_atom": 0.31, "mean_states_per_eV_per_atom_in_ranges_from_the_fermi_level": {"−1.5 to 0 eV": 0.43, "−0.3 to 0 eV": 0.096, "0 to 0.3 eV": 0.93, "0 to 1.5 eV": 0.49}, "shares_at_the_fermi_level_percent": {"Sm 5d": 71, "Pd 4d": 11, "Sb 5p": 7, "Sb 5s": 1, "the rest": 11}, "states_at_the_fermi_level_per_eV_per_atom_of_its_element": {"Sm 5d": 0.66, "Pd 4d": 0.1, "Sb 5s": 0.007, "Sb 5p": 0.063}}, "ground_state": {"method": "r²SCAN", "program": "our DFT code", "energy_above_hull_meV_per_atom": 73, "magnetic_order_without_4f_moments": "none"}, "notes_on_the_results": {"notes": ["Part of Sm 5d lies far down, among the s bands, which pull its lower mark down to −7.5 eV, so that isn't given as a value.", "Within 1.5 eV of the Fermi level the density of states, per eV and atom and averaged over about 0.1 eV, is highest (1.15) at −1.15 eV. Within 1.5 eV of the Fermi level it is lowest (0.065) at −0.20 eV.", "The remaining notes are on the crystal's structure and ground state.", "The crystal lies 73 meV per atom above another structure of this formula, one built by analogy with a form of YPdSb, in space group F-43m."]}, "run_times": {"this_property": ["Our DFT code, r²SCAN single point with density of states (6 atoms, 405 k-points, 2,601-point k-mesh for the density of states): 32 s on 4 vCPUs (AMD EPYC)."]}}